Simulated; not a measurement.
{"formula": "Co2VGa", "space_group": "Fm-3m", "property": "Bader charges", "method": {"name": "r²SCAN, with Bader's analysis of the density", "program": "our DFT code", "known_error": "In our tests on over 100 crystals, our DFT code's and VASP's mean charges of an element differed by 0.01 e in the median, and by about 0.3 e at most, in perchlorates, where our DFT code's match a calculation with all the electrons."}, "notes": ["A Bader charge is not an oxidation state: in a salt it's usually smaller, and in an alloy it also counts how the atoms share the space.", "Our own script averages the atoms' charges, and gives any maximum of the density on a bond between two like atoms of a non-metal or metalloid to those atoms.", "Electrons between the atoms, as in an electride, count as an atom's unless the density has a maximum there.", "The remaining notes are on the crystal's structure and ground state.", "r²SCAN can give a metal moments that are too large, or that the real one lacks, and can choose the wrong order."], "structure": {"cell": {"a": 5.718}, "sites": [["Co", "8c", 0.25, 0.25, 0.25], ["V", "4a", 0, 0, 0], ["Ga", "4b", 0.5, 0.5, 0.5]], "relaxed_in": "r²SCAN", "starting_structure": "a measured one from the Crystallography Open Database"}, "values": {"mean_charges_e": {"Co": -0.55, "V": 1.05, "Ga": 0.05}, "mean_basin_volumes_Å3": {"Co": 12.5, "V": 9.6, "Ga": 12.1}}, "ground_state": {"method": "r²SCAN", "program": "our DFT code", "energy_above_hull_meV_per_atom": 0, "magnetic_order": "ferromagnetic"}, "run_times": {"this_property": ["Our DFT code, r²SCAN single point with Bader charges (4 atoms, 17×17×17 k-mesh, spin-polarised): 18 s on 4 vCPUs (AMD EPYC)."]}}